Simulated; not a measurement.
{"formula": "CaCd5O6", "space_group": "C2/m", "property": "effective masses", "method": {"name": "r²SCAN without spin–orbit coupling or phonons, as the bare bands' conductivity masses, averaged over each edge's carriers at 300 K", "program": "The DFT code and BoltzTraP2 26.3.1"}, "notes": ["A carrier's mass is the harmonic mean over directions.", "The distance to the next band is the least at one k-point, among the states within 0.1 eV of the edge.", "Coordinates of k are in the reciprocal axes of the conventional cell.", "The remaining notes are on the crystal's structure and ground state.", "The gap of an oxide of Zn, Cd, In or tetravalent Sn in r²SCAN is often half the real one."], "caution": "Some of these results are doubtful; see the notes after them.", "values": {"electron_mass_mₑ": 0.21, "electron_masses_by_direction_mₑ": {"along b": 0.22, "across that direction": 0.21}, "electron_density_of_states_mass_mₑ": 0.21, "effective_density_of_conduction_states_at_300_K_per_cm3": 2.4e+18, "conduction_bottom_at": "Γ", "distance_to_the_next_conduction_band_eV": 4.64, "hole_mass_mₑ": 1.4, "hole_masses_by_direction_mₑ": {"at 8° from the normal to the ab plane": 1.1, "at 8° from a": 1.3, "along b": 2.0}, "hole_density_of_states_mass_mₑ": 3.5, "effective_density_of_valence_states_at_300_K_per_cm3": 1.6e+20, "valence_top_at": "near k = (0.45, 0, −0.63)", "distance_to_the_next_valence_band_eV": 0.03}, "structure": {"cell": {"a": 5.777, "b": 10.01, "c": 5.776, "beta": 109.4}, "sites": [["Ca", "2a", 0, 0, 0], ["Cd", "2d", 0, 0.5, 0.5], ["Cd", "4g", 0, 0.3336, 0], ["Cd", "4h", 0, 0.1685, 0.5], ["O", "4i", 0.2508, 0, 0.7475], ["O", "8j", 0.2492, 0.3325, 0.7509]], "relaxed_in": "r²SCAN", "starting_structure": "a calculated one from the Open Quantum Materials Database"}, "ground_state": {"method": "r²SCAN", "program": "dft", "energy_above_hull_meV_per_atom": 0, "magnetic_order": "none"}, "notes_on_the_results": {"notes": ["The gap of these bands, 0.79 eV, is well under HSE06's with spin–orbit coupling, 1.57, so a light band's mass is probably too light."], "on_the_method": {"known_error": "These bands' gap is far from HSE06's, which our tests don't cover, and a light band's mass can then be off by a factor of two or more."}}, "run_times": {"this_property": ["r²SCAN single point with band energies, 5 runs (12 atoms, 135 k-points): from 10 s (bands at 320 k-points) to 16 s (bands at 262 k-points) on 16 vCPUs (AMD EPYC), summing to 65 s.", "r²SCAN single point with band energies (12 atoms, 135 k-points, bands at 1 k-point): 11 s on 4 vCPUs (AMD EPYC).", "BoltzTraP2, band interpolation and Boltzmann transport (12 atoms, 4 bands, 607 irreducible k-points): 8 s on 4 vCPUs (AMD EPYC).", "Together these used 19 vCPU-minutes."]}}